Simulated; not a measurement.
{"series": "Core levels of the products of the adsorption of the β-diketones on Si(100)-(2×1), with one OH and one H on each dimer, and every OH on the same side of the row", "what_changes": "the end groups", "about": "These values are gathered from the members' own records, and the series may have further members that aren't given here. A pair of members is compared in the methods that have both. The methods disagree on it if two put it in opposite orders, each by more than any stated margin, and it's otherwise too close to tell if one is within that margin. Signs are counted likewise. A percentage is null where the mean size is within the margin. Agreement between methods doesn't show that they're right.", "quantities": [{"quantity": "O 1s binding energy from the clean face's vacuum level, in eV", "methods_and_checks": ["Plane-wave PAW DFT in VASP 6.6.1, as the difference of total energies with and without a core hole, corrected on a surface for the hole's periodic images. Each functional takes the same structure, which r²SCAN+rVV10 in our DFT code relaxed, mostly from a learned potential's proposal. Each element's binding energies are tied to one measured line, so the functionals' agreement on their size shows little, and it's their changes between members that test them. The runs have a frozen core, and on our test molecules r²SCAN's 2p shifts of Al, Si, P and S were on average 6 to 7% larger than all-electron PySCF's, by up to 0.6 eV, and some metals' were off by as large a share or more. A small shift whose initial- and final-state parts nearly cancel can be off by a larger one. A member with unlike atoms of an element gives the sort that its note names. Unless the quantity names an element, that atom can be of another element from one member to the next, as the one that binds comes first. Outside metals each face has its own zero, its vacuum level, so a change of binding energy between faces includes that of their potentials, and spectra wouldn't show it as it stands. Members can differ in their site and coverage, and their own records have the known errors."], "members": [{"member": "Hacac", "note": "1s of O in C5H8O2, bonded to C, and to Si of the surface", "r²SCAN": 536.35, "HSE06": 536.31, "PBEsol": 536.43}, {"member": "Hhfac", "note": "1s of O in C5H2F6O2, bonded to C, and to Si of the surface; its sort is unchecked against measurements", "r²SCAN": 536.79, "HSE06": 536.76, "PBEsol": 536.82}], "agreement": {"margin": 0.1, "all methods": {"on_each_member's_sign": {"agree": 2, "disagree": 0}, "on_each_pair's_order": {"agree": 1, "disagree": 0}}, "HSE06 against r²SCAN": {"on_each_member's_sign": {"agree": 2, "disagree": 0}, "on_each_pair's_order": {"agree": 1, "disagree": 0}, "mean_difference": -0.035, "mean_absolute_difference_as_percent_of_the_mean_size": 0.0, "mean_absolute_difference_in_changes_between_members_as_percent_of_their_mean_size": 2.3}, "PBEsol against r²SCAN": {"on_each_member's_sign": {"agree": 2, "disagree": 0}, "on_each_pair's_order": {"agree": 1, "disagree": 0}, "mean_difference": 0.055, "mean_absolute_difference_as_percent_of_the_mean_size": 0.0, "mean_absolute_difference_in_changes_between_members_as_percent_of_their_mean_size": 11.4}}}, {"quantity": "shift of the named atom's line from the free molecule's, in eV", "methods_and_checks": ["Plane-wave PAW DFT in VASP 6.6.1, as the difference of total energies with and without a core hole, corrected on a surface for the hole's periodic images. Each functional takes the same structure, which r²SCAN+rVV10 in our DFT code relaxed, mostly from a learned potential's proposal. Each element's binding energies are tied to one measured line, so the functionals' agreement on their size shows little, and it's their changes between members that test them. The runs have a frozen core, and on our test molecules r²SCAN's 2p shifts of Al, Si, P and S were on average 6 to 7% larger than all-electron PySCF's, by up to 0.6 eV, and some metals' were off by as large a share or more. A small shift whose initial- and final-state parts nearly cancel can be off by a larger one. A member with unlike atoms of an element gives the sort that its note names. Unless the quantity names an element, that atom can be of another element from one member to the next, as the one that binds comes first. Outside metals each face has its own zero, its vacuum level, so a change of binding energy between faces includes that of their potentials, and spectra wouldn't show it as it stands. Members can differ in their site and coverage, and their own records have the known errors."], "members": [{"member": "Hacac", "note": "1s of O in C5H8O2, bonded to C, and to Si of the surface; counted from free Hacac's O bonded to C", "HSE06": -0.87, "PBEsol": -0.9}, {"member": "Hhfac", "note": "1s of O in C5H2F6O2, bonded to C, and to Si of the surface; counted from free Hhfac's O bonded to C; its sort is unchecked against measurements", "HSE06": -2.15}]}, {"quantity": "C 1s binding energy from the clean face's vacuum level, in eV", "methods_and_checks": ["Plane-wave PAW DFT in VASP 6.6.1, as the difference of total energies with and without a core hole, corrected on a surface for the hole's periodic images. Each functional takes the same structure, which r²SCAN+rVV10 in our DFT code relaxed, mostly from a learned potential's proposal. Each element's binding energies are tied to one measured line, so the functionals' agreement on their size shows little, and it's their changes between members that test them. The runs have a frozen core, and on our test molecules r²SCAN's 2p shifts of Al, Si, P and S were on average 6 to 7% larger than all-electron PySCF's, by up to 0.6 eV, and some metals' were off by as large a share or more. A small shift whose initial- and final-state parts nearly cancel can be off by a larger one. A member with unlike atoms of an element gives the sort that its note names. Unless the quantity names an element, that atom can be of another element from one member to the next, as the one that binds comes first. Outside metals each face has its own zero, its vacuum level, so a change of binding energy between faces includes that of their potentials, and spectra wouldn't show it as it stands. Members can differ in their site and coverage, and their own records have the known errors."], "members": [{"member": "Hacac", "note": "1s of C in C5H8O2, bonded to O and 2 C, and to Si of the surface", "r²SCAN": 290.6, "HSE06": 290.7, "PBEsol": 290.65}, {"member": "Hhfac", "note": "1s of C in C5H2F6O2, bonded to O and 2 C, and to Si of the surface; its sort is unchecked against measurements", "r²SCAN": 291.28, "HSE06": 291.42, "PBEsol": 291.27}], "agreement": {"margin": 0.1, "all methods": {"on_each_member's_sign": {"agree": 2, "disagree": 0}, "on_each_pair's_order": {"agree": 1, "disagree": 0}}, "HSE06 against r²SCAN": {"on_each_member's_sign": {"agree": 2, "disagree": 0}, "on_each_pair's_order": {"agree": 1, "disagree": 0}, "mean_difference": 0.12, "mean_absolute_difference_as_percent_of_the_mean_size": 0.0, "mean_absolute_difference_in_changes_between_members_as_percent_of_their_mean_size": 5.9}, "PBEsol against r²SCAN": {"on_each_member's_sign": {"agree": 2, "disagree": 0}, "on_each_pair's_order": {"agree": 1, "disagree": 0}, "mean_difference": 0.02, "mean_absolute_difference_as_percent_of_the_mean_size": 0.0, "mean_absolute_difference_in_changes_between_members_as_percent_of_their_mean_size": 8.8}}}, {"quantity": "shift from the substrate's own line, of a surface atom that the species has changed, in eV", "methods_and_checks": ["Plane-wave PAW DFT in VASP 6.6.1, as the difference of total energies with and without a core hole, corrected on a surface for the hole's periodic images. Each functional takes the same structure, which r²SCAN+rVV10 in our DFT code relaxed, mostly from a learned potential's proposal. Each element's binding energies are tied to one measured line, so the functionals' agreement on their size shows little, and it's their changes between members that test them. The runs have a frozen core, and on our test molecules r²SCAN's 2p shifts of Al, Si, P and S were on average 6 to 7% larger than all-electron PySCF's, by up to 0.6 eV, and some metals' were off by as large a share or more. A small shift whose initial- and final-state parts nearly cancel can be off by a larger one. A member with unlike atoms of an element gives the sort that its note names. Unless the quantity names an element, that atom can be of another element from one member to the next, as the one that binds comes first. Outside metals each face has its own zero, its vacuum level, so a change of binding energy between faces includes that of their potentials, and spectra wouldn't show it as it stands. Members can differ in their site and coverage, and their own records have the known errors."], "members": [{"member": "Hacac", "note": "2p3/2 of surface Si bonded to O and 2 Si, and to O of the species", "r²SCAN": 1.81, "HSE06": 1.79, "PBEsol": 1.62}, {"member": "Hhfac", "note": "2p3/2 of surface Si bonded to O and 2 Si, and to O of the species; its sort is unchecked against measurements", "r²SCAN": 1.93, "HSE06": 1.92, "PBEsol": 1.73}], "agreement": {"margin": 0.1, "all methods": {"on_each_member's_sign": {"agree": 2, "disagree": 0}, "on_each_pair's_order": {"agree": 1, "disagree": 0}}, "HSE06 against r²SCAN": {"on_each_member's_sign": {"agree": 2, "disagree": 0}, "on_each_pair's_order": {"agree": 1, "disagree": 0}, "mean_difference": -0.015, "mean_absolute_difference_as_percent_of_the_mean_size": 0.8, "mean_absolute_difference_in_changes_between_members_as_percent_of_their_mean_size": 8.3}, "PBEsol against r²SCAN": {"on_each_member's_sign": {"agree": 2, "disagree": 0}, "on_each_pair's_order": {"agree": 1, "disagree": 0}, "mean_difference": -0.195, "mean_absolute_difference_as_percent_of_the_mean_size": 10.4, "mean_absolute_difference_in_changes_between_members_as_percent_of_their_mean_size": 8.3}}}]}